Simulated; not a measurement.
{"formula": "InCrVF6", "space_group": "P312", "property": "Bader charges", "method": {"name": "r²SCAN+U (U = 1 eV on Cr and 1 eV on V), with Bader's analysis of the density", "program": "our DFT code", "known_error": "In our tests on over 100 crystals, our DFT code's and VASP's mean charges of an element differed by 0.01 e in the median, and by about 0.3 e at most, in perchlorates, where our DFT code's match a calculation with all the electrons."}, "notes": ["A Bader charge is not an oxidation state: in a salt it's usually smaller, and in an alloy it also counts how the atoms share the space.", "Our own script averages the atoms' charges, and gives any maximum of the density on a bond between two like atoms of a non-metal or metalloid to those atoms.", "The remaining notes are on the crystal's structure and ground state.", "In our tests on five chlorides and bromides, the gap in r²SCAN with a U was up to 1.5 eV too narrow. We have tested no fluoride, whose gap may be several eV too narrow.", "r²SCAN+U can choose the wrong magnetic order, or give one to a crystal that really has none."], "caution": "The crystal's structure or ground state is in some doubt; see the notes after the results.", "values": {"mean_charges_e": {"In": 1.0, "Cr": 2.03, "V": 1.63, "F": -0.78}, "mean_basin_volumes_Å3": {"In": 30.9, "Cr": 7.6, "V": 10.9, "F": 15.5}}, "structure": {"cell": {"a": 5.359, "c": 5.927}, "sites": [["In", "1a", 0, 0, 0], ["Cr", "1d", "1/3", "2/3", 0.5], ["V", "1f", "2/3", "1/3", 0.5], ["F", "6l", 0.0229, 0.3783, 0.3214]], "relaxed_in": "r²SCAN+U (U = 1 eV on Cr and 1 eV on V)", "starting_structure": "a calculated one from the Alexandria database"}, "ground_state": {"method": "r²SCAN+U", "program": "our DFT code", "energy_above_hull_meV_per_atom": 43, "magnetic_order": "ferromagnetic", "kind_of_order_is_decided_in_this_method": false}, "notes_on_the_results": {"notes": ["The basins leave out 3% of the cell, where the density is under 0.001 electrons per bohr³.", "The remaining notes are on the crystal's structure and ground state.", "The magnetic order is undecided, since the lowest states are too close to rank with confidence.", "The gap depends on the order: in r²SCAN+U and on the same k-points, another state, with opposed spins and no net moment, has a gap that is 0.16 eV wider."]}, "run_times": {"this_property": ["Our DFT code, r²SCAN+U single point with Bader charges (9 atoms, 384 k-points, spin-polarised): 63 s on 4 vCPUs (AMD EPYC)."]}}